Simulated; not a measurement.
{"formula": "Hf3Rh4", "space_group": "R-3", "property": "optical response and colour of a metal", "method": {"name": "r²SCAN", "program": "dft", "known_error": "In our tests on 21 metals, its reflectance near 633 nm missed the measured one by 4 percentage points in the median, but by 19 to 28 in copper, TiN and AuAl₂, and in an earlier test by 38 in VN."}, "notes": ["The spectrum is that of independent particles, without local fields or spin–orbit coupling. The free electrons' damping isn't calculated, but taken as 0.1 eV. The transitions between bands are smeared by 0.1 eV, and their lifetimes, which would smooth peaks and dips, are left out.", "A reflectance is a flat surface's at normal incidence, and the colour is that of its mirror reflection in daylight. They and ε are means over polarisations. The film is free-standing and has that mean ε, and the sunlight is AM1.5G. The sphere is far smaller than the wavelength, and a value for a range is a mean over photon energy. The dip is the lowest clear local minimum from 390 to 750 nm, and its place is only rough.", "The lowest plasmon is taken as the first energy at which ε₁ rises through zero with an ε₂ under 2, or under 5 if that zero is sharp. The strongest peak of energy loss can lie far higher. Over 8 eV ε₁ often grazes zero, so the plasmon can be many eV wide, and another zero could have counted. Its energy hasn't been tested against measurement."], "values": {"unscreened_plasma_energy_of_free_electrons_eV": 2.66, "least_unscreened_plasma_energy_over_polarisations_eV": 2.61, "polarisation_of_plasmon_and_onset": "none, as they are those of the mean ε", "lowest_plasmon_eV": 11.56, "interband_onset_eV": null, "reflectance_percent": {"450 nm": 45, "550 nm": 46, "633 nm": 52, "650 nm": 52}, "permittivity_at_633_nm": {"ε1": 2.1, "ε2": 20}, "dip_in_reflectance": {"wavelength_nm": 440, "reflectance_percent": 44}, "interband_ε2": {"0.5 eV": 72, "0.75 eV": 51, "1 eV": 35, "1.25 eV": 27, "1.5 eV": 27, "2 eV": 19, "3 eV": 16, "5 eV": 14}, "colour_CIELAB": {"L*": 74, "a*": 3, "b*": 3, "C*": 4}, "sunlight_absorbed_by_an_opaque_piece_percent": 45, "daylight_through_a_10_nm_film_percent": 27, "width_of_hyperbolic_range_eV": 0.0, "absorption_of_a_small_sphere_in_water_um2_per_um3": {"400 to 700 nm": 13, "700 to 1350 nm": 5.0}, "mean_interband_ε2_from_800_to_2500_nm": 40}, "structure": {"cell": {"a": 12.065, "c": 5.54}, "sites": [["Hf", "18f", 0.0394, 0.2173, 0.2193], ["Rh", "3a", 0, 0, 0], ["Rh", "3b", 0, 0, 0.5], ["Rh", "18f", 0.0449, 0.252, 0.705]], "relaxed_in": "r²SCAN", "starting_structure": "a calculated one from the Alexandria database"}, "ground_state": {"method": "r²SCAN", "program": "dft", "energy_above_hull_meV_per_atom": 11, "magnetic_order": "none"}, "notes_on_the_results": {"notes": ["The free electrons' plasma energy is 2.66 eV (2.6 across c and 2.8 along c). The mean ε₁ first rises through zero at 1.22 eV, but with an ε₂ of 28 that is too damped to count as a plasmon. The lowest zero that is sharp, or has little loss, is the plasmon at 11.56 eV.", "The mean ε₂ of the transitions between bands is already over 1 at 0.3 eV, the lowest energy that is looked at, so no onset is given. A clear window, in which it stays under 1 just above the plasmon, is looked for only where the plasmon lies under 5 eV.", "The absorption of a small sphere of it in water has no strong, clear peak between 0.5 and 5 eV, but rises to 38 μm² per μm³ by 5 eV. The sphere's plasmon needs ε₁ near −3.5 and a small ε₂.", "From 0.95 eV to 1.24 eV, ε₁ is negative for one polarisation and positive for another, and that is the widest of several such stretches. But to count as hyperbolic it has to be larger in size than ε₂ in both, and no such range is 0.05 eV wide. Within that stretch it comes nearest at 1.11 eV, where ε is −3.2 + 34i across c and 3.2 + 33i along c."]}, "run_times": {"this_property": ["r²SCAN single point with independent-particle optics (14 atoms, 320 k-points, 288 bands, k·p interpolation between the k-points): 57 s on 16 vCPUs (AMD EPYC)."]}}